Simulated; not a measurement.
{"material": "A monolayer of GeSe, of SnS's type, at +4% strain along x (with y held)", "series": ["A monolayer of GeSe: the strain along x (with y held) changes"], "method": "Plane-wave PAW DFT in VASP, with static nuclei and a dipole correction, for a free-standing layer. It's relaxed in r²SCAN+rVV10 at 600 eV and 10×10 k-points, and everything is relaxed again in each of r²SCAN, PBEsol and LDA. In r²SCAN and PBEsol, in which some of its forms have small gaps, the energies of its path and forms are instead from single points on those structures, with 20×20 k-points. The strain is from each method's own relaxed lattice (positive is tensile), and is held. No larger cell was tried, so an antipolar or other form could lie lower. HSE06 gives single points on the r²SCAN+rVV10 structures, at 350 eV and 8×8 k-points. Levels are generalised Kohn–Sham ones, on the mesh and the lines of symmetry, or for HSE06 on its mesh and at the main method's edges and valleys. Spin–orbit coupling is left out unless it's named, and starts with spin were tried in r²SCAN+rVV10. The layer's type of structure is assumed, and it may never have been made in that form. The polar form is tested by shaking it and relaxing it again without symmetry, in one cell. A reversal is the same in every cell, on the polar form's lattice. Its path is a climbing-image elastic band without symmetry, by way of the lowest of several forms that lie midway between the polarities. Any other of those that lies under that band's top gets a band too, and the lowest top, to within 1%, is the barrier. It's tested for a lower way beside it, by its curvatures or, if it's a midway form, by a shake. HSE06's barrier is only the highest of its energies at the summits and wells of r²SCAN+rVV10's path, and not its own saddle's. Real layers switch by nuclei and moving walls, so the barrier gives no coercive field or Curie temperature. The FFT grids are set by hand, so that compared runs share them, and VASP warns wherever one is under its accurate size.", "definitions": "The layer has two puckered planes, in a rectangular cell of 4 atoms. Its polar shift is the metals' along x (armchair), against the chalcogens that they face across the layer. The polarisation is the dipole per area, from Berry phases on the straight way from no shift, and the effective charge is a metal's share of that dipole over the shift. The barrier is the top of the path over the polar form, with that form's lattice held.", "known_errors": ["Against measurements, r²SCAN+rVV10's mean absolute error, as a share of their mean, is 0.4% for lattice constants (16 values; 8% in changes between like cases, with 15 of 16 the right way; mark met); 21% for polar displacements in the types of NbOI₂ and CuInP₂S₆ (8 values, mostly too low; 33% in changes between like cases, with 5 of 5 the right way; mark missed); 5% for the metals' pairing in NbOI₂'s type (3 values, mostly too high; 16% in changes between like cases, with 3 of 3 the right way; mark met); and it's right on whether one cell is polar, antipolar or centred for 17 of 17 compounds (mark met). The marks are our own, and were set beforehand. Nearly all those measurements are of bulk crystals, and some at room temperature. They don't include the lattices of SnS, SnSe, GeS or GeSe, on which the methods differ far more.", "Polarisations and barriers weren't checked against measurements. In an early sample of these monolayers, r²SCAN+rVV10's barriers differ from the RPA's by 4.6% (4 cases, mostly above, and 8% at worst). A barrier depends steeply on the lattice. Repeats with other shakes and four times the search found no lower form, and moved the relaxed barriers by up to 0.2 meV a cell in SnS, GeSe and In₂Se₃, and 2.5 meV (0.9%) in CuInP₂S₆.", "In an early sample, Quantum ESPRESSO differs from VASP by 0.1% (2 cases, mostly below, and 0.8% at worst) in the polarisation, and 3.0% (2 cases, and 47% at worst) in the barrier. Each such percentage is the sum of the differences' sizes over the sum of the values'. A later case can differ by more than the sample's worst.", "Band edges and gaps weren't checked against measurements. These methods' gaps, HSE06's included, are usually under a free layer's quasiparticle gap."], "verdict": {"r²SCAN+rVV10": "The polar form is a local minimum.", "r²SCAN": "The polar form is a local minimum.", "PBEsol": "The polar form is a local minimum.", "LDA": "The polar form is a local minimum.", "methods_agree_on_whether_it_has_a_stable_polar_form": "yes", "lower_forms": "Another form, listed below or met on the path of reversal, lies under it by at least 34 meV a cell in r²SCAN+rVV10."}, "form_relaxed_from_a_polar_start": {"r²SCAN+rVV10": {"lattice_A": [4.8, 3.772], "thickness_A": 2.6, "polar_shift_A": 0.672}, "r²SCAN": {"lattice_A": [4.943, 3.753], "thickness_A": 2.62, "polar_shift_A": 0.746}, "PBEsol": {"lattice_A": [4.233, 3.943], "thickness_A": 2.58, "polar_shift_A": 0.348}, "LDA": {"lattice_A": [4.187, 3.913], "thickness_A": 2.56, "polar_shift_A": 0.333}, "r²SCAN+rVV10_bonds_A": ["Ge: 1 Se at 2.53, 2 Se at 2.56, 2 Se at 3.61"], "tension_along_x_and_y_N_per_m": {"r²SCAN+rVV10": [0.59, 0.73], "r²SCAN": [0.51, 0.59], "PBEsol": [0.99, 0.83], "LDA": [1.15, 0.92]}, "polarisation_pC_per_m": {"r²SCAN+rVV10": 509.0, "r²SCAN": 525.0, "PBEsol": 351.0, "LDA": 352.0, "HSE06": 505.0}, "effective_charge_e": {"r²SCAN+rVV10": 4.3, "r²SCAN": 4.1, "PBEsol": 5.3, "LDA": 5.4, "HSE06": 4.2}, "gap_eV": {"r²SCAN+rVV10": 1.878, "r²SCAN": 1.959, "PBEsol": 1.012, "PBEsol with spin–orbit coupling": 0.983, "LDA": 0.936, "HSE06": 2.21}, "valence_and_conduction_edges_against_the_vacuum_above_eV": {"r²SCAN+rVV10": [-5.256, -3.378], "r²SCAN": [-5.288, -3.329], "PBEsol": [-4.527, -3.515], "PBEsol with spin–orbit coupling": [-4.521, -3.538], "LDA": [-4.637, -3.701], "HSE06": [-5.412, -3.202]}, "their_places": {"r²SCAN+rVV10": ["0.76 of the way from Γ to X", "0.71 of the way from Γ to Y"], "PBEsol with spin–orbit coupling": ["0.79 of the way from Γ to X", "0.80 of the way from Γ to Y"], "HSE06": ["0.76 of the way from Γ to X", "0.75 of the way from Γ to Y"]}}, "other_forms'_energies_on_that_lattice_meV_per_cell": {"with no polar shift": {"r²SCAN+rVV10": 779.17, "r²SCAN": 975.51, "PBEsol": 95.95, "LDA": 89.68, "HSE06": 737.2}, "with the shift turned along y": {"r²SCAN+rVV10": 743.5, "r²SCAN": 923.67, "PBEsol": 84.83, "LDA": 78.06}, "with the cell's two metals shifted opposite ways": {"r²SCAN+rVV10": 233.34, "r²SCAN": 232.7, "PBEsol": 89.16, "LDA": 88.45}, "relaxed from a start with the two planes slid opposite ways, and the metals close together between the chalcogens": {"r²SCAN+rVV10": -34.37, "r²SCAN": 4.13, "PBEsol": 35.42, "LDA": 65.27}}, "reversal_with_the_lattice_held": {"barrier_meV_per_cell": {"r²SCAN+rVV10": 523.87, "r²SCAN": 640.3, "PBEsol": 84.83, "LDA": 78.06, "HSE06": 499.75}, "methods_agree_that_the_top_is_above_the_polar_form": "yes", "route": {"r²SCAN+rVV10": "By the form with the cell's two metals shifted opposite ways, with a top on each side of that.", "r²SCAN": "By the form with the cell's two metals shifted opposite ways, with a top on each side of that.", "PBEsol": "By the form with the shift turned along y, which is its top to within 0.5 meV.", "LDA": "By the form with the shift turned along y, which is its top to within 0.5 meV."}, "r²SCAN+rVV10_path": {"note": "The second half is the first one's image.", "distance_over_all_atoms_A": [0.0, 0.22, 0.47, 0.7, 1.04, 1.37], "energy_meV_per_cell": [0.0, 80.2, 371.4, 523.9, 318.8, 233.3], "polar_shift_A": [0.67, 0.58, 0.42, 0.25, 0.06, 0.0], "bonds_at_the_top_A": ["Ge: 1 Se at 2.46, 1 Se at 2.77, 1 Se at 2.91, 1 Se at 3.23, 1 Se at 3.35", "Ge: 1 Se at 2.49, 1 Se at 2.61, 1 Se at 2.63, 1 Se at 3.52, 1 Se at 3.54"], "largest_force_left_at_the_top_eV_per_A": 0.013}}, "r²SCAN+rVV10_structure_relaxed_from_a_polar_start": {"cell_A": [[4.8004, 0.0, 0.0], [0.0, 3.7723, 0.0], [0.0, 0.0, 17.0]], "fractional_positions": {"Ge": "0.1154 0.0000 0.5765; 0.6154 0.5000 0.4235", "Se": "0.4755 0.5000 0.5668; 0.9755 0.0000 0.4332"}}, "run_times": ["r²SCAN+rVV10 relaxation in VASP (4 atoms): 1,174 s on 32 vCPUs (Intel Xeon).", "r²SCAN+rVV10 relaxation in VASP, 8 runs (4 atoms): 215 to 865 s each on 16 vCPUs (AMD EPYC, Intel Xeon).", "r²SCAN+rVV10 single point and bands in VASP (4 atoms): 164 s on 32 vCPUs (AMD EPYC).", "r²SCAN+rVV10 elastic band in VASP, 2 runs (4 atoms): 698 to 1,868 s each on 32 vCPUs (AMD EPYC).", "r²SCAN+rVV10 Berry phases in VASP (4 atoms): 641 s on 32 vCPUs (AMD EPYC).", "r²SCAN relaxation in VASP, 8 runs (4 atoms): 252 to 745 s each on 16 vCPUs (AMD EPYC, Intel Xeon).", "r²SCAN single point and bands in VASP (4 atoms): 88 s on 32 vCPUs (Intel Xeon).", "r²SCAN elastic band in VASP, 2 runs (4 atoms): 1,426 to 2,010 s each on 32 vCPUs (AMD EPYC).", "r²SCAN Berry phases in VASP (4 atoms): 368 s on 32 vCPUs (Intel Xeon).", "r²SCAN single points in VASP, 10 runs (4 atoms): 118 to 217 s each on 32 vCPUs (AMD EPYC, Intel Xeon).", "PBEsol relaxation in VASP, 6 runs (4 atoms): 107 to 417 s each on 8 vCPUs (AMD EPYC, Intel Xeon).", "PBEsol single point and bands in VASP (4 atoms): 64 s on 16 vCPUs (AMD EPYC).", "PBEsol single point and bands with spin–orbit coupling in VASP (4 atoms): 245 s on 32 vCPUs (AMD EPYC).", "PBEsol relaxation in VASP, 2 runs (4 atoms): 284 to 306 s each on 16 vCPUs (Intel Xeon).", "PBEsol elastic band in VASP (4 atoms): 454 s on 32 vCPUs (AMD EPYC).", "PBEsol Berry phases in VASP (4 atoms): 209 s on 16 vCPUs (AMD EPYC).", "PBEsol single points in VASP, 5 runs (4 atoms): 78 to 111 s each on 16 vCPUs (AMD EPYC, Intel Xeon).", "PBEsol single points in VASP, 5 runs (4 atoms): 67 to 108 s each on 32 vCPUs (AMD EPYC, Intel Xeon).", "LDA relaxation in VASP, 6 runs (4 atoms): 153 to 427 s each on 8 vCPUs (AMD EPYC, Intel Xeon).", "LDA single point and bands in VASP (4 atoms): 57 s on 16 vCPUs (AMD EPYC).", "LDA relaxation in VASP, 2 runs (4 atoms): 274 to 398 s each on 16 vCPUs (AMD EPYC).", "LDA elastic band in VASP (4 atoms): 731 s on 32 vCPUs (AMD EPYC).", "LDA Berry phases in VASP (4 atoms): 865 s on 16 vCPUs (AMD EPYC).", "HSE06 single point in VASP, 4 runs (4 atoms): 539 to 836 s each on 32 vCPUs (AMD EPYC, Intel Xeon).", "r²SCAN+rVV10 single points with spin in VASP, 2 runs (4 atoms): 449 to 1,068 s each on 16 vCPUs (AMD EPYC).", "HSE06 Berry phases in VASP (4 atoms): 575 s on 16 vCPUs (AMD EPYC)."]}